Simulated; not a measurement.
{"formula": "Sc2O3", "space_group": "Ia-3", "property": "a dopant's or impurity's charge states, levels and formation energy", "of": {"defect": "Pt on Sc's site", "site": ["Sc", "24d", 0.2859, 0, 0.25]}, "series": ["Guests on Sc's site in Sc2O3 (Ia-3)", "Pt on Sc's site in different crystals"], "results": {"r²SCAN": {"method": {"name": "r²SCAN supercell at one k-point, searched from several starting structures in PBEsol, corrected for its size, and set against HSE06's band edges, with the energies of the states that are stable or nearly so from a larger supercell of 160 atoms", "program": "VASP 6.6.1 for the supercells and the alignment of the band edges, and our DFT code for the host's permittivities, gap in HSE06 and competing phases, with our own scripts for the search, the relaxations and the size correction", "known_error": "As it's run here, against 33 measured levels of 4d and 5d metals on a site (21 in Si or Ge), this method was 0.18 eV off on average, or 14% of the gap (35% at worst), and mostly too high, where guessing mid-gap is 26% off. Any that it didn't find in the gap (5) count as at its edge. That passed our mark. The tests of the method as it's run here weren't blind: the calculation, and our rules for which values count, were refined after results on those cases had been seen, though nothing was fitted to them. Formation energies were checked only for 8 interstitial 3d metals in Si, and were 0.43 eV (16%) from measured ones on average, and mostly too low.", "formation_energies": "They are VASP's, all lowered by 0.03 eV, which is our DFT code's difference from it on single points at a charge of 0, each with its own elements. That is because VASP's PAW files here are lighter."}, "values": {"host_band_gap_in_HSE06_eV": 5.69, "stable_charges": [3, 2, 1, 0, -1, -3], "transition_levels": [{"charges": "+3/+2", "above_valence_band_eV": 0.29, "below_conduction_band_eV": 5.4}, {"charges": "+2/+1", "above_valence_band_eV": 1.0, "below_conduction_band_eV": 4.69}, {"charges": "+1/0", "above_valence_band_eV": 2.7, "below_conduction_band_eV": 2.99}, {"charges": "0/-1", "above_valence_band_eV": 2.93, "below_conduction_band_eV": 2.76}, {"charges": "-1/-3", "above_valence_band_eV": 4.05, "below_conduction_band_eV": 1.65}], "formation_energy_with_fermi_level_at_valence_band_top_eV": {"+3": -2.41, "+2": -2.11, "+1": -1.11, "0": 1.59, "-1": 4.52, "-2": 8.74, "-3": 12.61}, "formation_energy_with_fermi_level_in_mid_gap_eV": 1.59, "growth_for_these_energies": {"favours_the_defect": "most", "chemical_potentials_from_elements_at_0_K_eV": {"Pt": 0.0, "Sc": -8.01}, "in_equilibrium_with": ["O₂ gas at 1000 K and 1 bar", "elemental Pt"]}, "unpaired_electrons": {"+3": null, "+2": 1, "+1": 0, "0": 1, "-1": 0, "-3": 0}, "capture_of_a_carrier": {"charge_before": -1, "captures": "hole", "zero_phonon_line_eV": 2.93, "relaxation_energy_eV": 1.08, "mean_phonon_energy_meV": 46, "huang_rhys_factor": 23.5, "classical_barrier_to_nonradiative_capture_eV": 0.79, "emission_peak_if_radiative_eV": 1.85, "emission_width_at_300_K_eV": 0.62}}, "bader_charges": {"method": "Bader's partition of r²SCAN's density in our DFT code, on VASP's structures and spins, in units of e. They are usually much smaller than formal charges.", "by_the_cell's_charge": {"+3": {"guest": 1.92, "atom_that_it_replaces": 2.09, "nearest_neighbours": [{"element": "O", "count": 6, "mean_charge": -1.11, "in_the_perfect_crystal": -1.4}]}, "+2": {"guest": 1.77, "atom_that_it_replaces": 2.09, "nearest_neighbours": [{"element": "O", "count": 6, "mean_charge": -1.16, "in_the_perfect_crystal": -1.4}]}, "+1": {"guest": 1.56, "atom_that_it_replaces": 2.09, "nearest_neighbours": [{"element": "O", "count": 6, "mean_charge": -1.22, "in_the_perfect_crystal": -1.4}]}, "0": {"guest": 1.24, "atom_that_it_replaces": 2.09, "nearest_neighbours": [{"element": "O", "count": 6, "mean_charge": -1.26, "in_the_perfect_crystal": -1.4}]}, "−1": {"guest": 0.84, "atom_that_it_replaces": 2.09, "nearest_neighbours": [{"element": "O", "count": 4, "mean_charge": -1.28, "in_the_perfect_crystal": -1.4}]}, "−3": {"guest": -0.08, "atom_that_it_replaces": 2.09, "nearest_neighbours": [{"element": "O", "count": 2, "mean_charge": -1.26, "in_the_perfect_crystal": -1.4}]}}}, "second_code": {"method": "Our DFT code repeated the stable states in r²SCAN as single points on VASP's structures and spins, with its own PAW files and its own energies of the elements. It then searched each for a lower electronic state, with the spin free and the atoms held. The structures, the band edges, any change in a larger supercell and any hydrogen-like estimate are taken from the first calculation, so those aren't checked.", "levels_above_valence_band": {"(+3/+2)": {"VASP_eV": 0.29, "dft_eV": 0.35, "difference_as_percent_of_the_gap": 0.9}, "(+2/+1)": {"VASP_eV": 1.0, "dft_eV": 1.05, "difference_as_percent_of_the_gap": 0.8}, "(+1/0)": {"VASP_eV": 2.7, "dft_eV": 2.69, "difference_as_percent_of_the_gap": -0.1}, "(0/−1)": {"VASP_eV": 2.93, "dft_eV": 2.89, "difference_as_percent_of_the_gap": -0.8}, "(−1/−3)": {"VASP_eV": 4.05, "dft_eV": 4.04, "difference_as_percent_of_the_gap": -0.1}}, "formation_energy_from_the_elements_in_mid_gap": {"VASP_eV": 9.62, "dft_eV": 9.59, "difference_as_percent": -0.3}, "search_by_charge": {"+3": "It found no state more than 0.05 eV lower.", "+2": "It found no state more than 0.05 eV lower.", "+1": "It found no state more than 0.05 eV lower.", "0": "It found no state more than 0.05 eV lower.", "−1": "It found no state more than 0.05 eV lower.", "−3": "It found no state more than 0.05 eV lower."}}, "g0w0": {"method": "Our DFT code ran G₀W₀ from r²SCAN, without spin–orbit coupling, on the host's own cell, with a k-mesh of 2×2×2, and on the defect's closed shells, with the supercell's 80 sites and one k-point. A closed shell's quasiparticle gives the level with the atoms held, and our own code corrects that for the cell's size, taking its charge as a point. VASP's energy of the relaxation that follows is added where an electron leaves, and subtracted where one arrives. A level that takes several electrons at once is the mean of its steps. These levels weren't converged in the cell's size or checked against measurements, and a d or f level can depend strongly on the functional from which G₀W₀ starts.", "host's_gap_eV": 6.34, "levels": {"(+2/+1)": {"r²SCAN's_level_as_percent_of_HSE06's_gap": 18, "G₀W₀'s_level_above_its_valence_band_eV": 0.88, "as_percent_of_its_gap": 14, "steps": [{"from_charge": 1, "to_charge": 2, "G₀W₀'s_level_with_the_atoms_held_eV": 0.33, "r²SCAN's_relaxation_energy_eV": 0.61, "change_in_a_larger_supercell_eV": -0.06}]}, "(+1/0)": {"r²SCAN's_level_as_percent_of_HSE06's_gap": 47, "G₀W₀'s_level_above_its_valence_band_eV": 2.85, "as_percent_of_its_gap": 45, "steps": [{"from_charge": 1, "to_charge": 0, "G₀W₀'s_level_with_the_atoms_held_eV": 4.42, "r²SCAN's_relaxation_energy_eV": 1.56, "change_in_a_larger_supercell_eV": -0.01}]}, "(0/−1)": {"r²SCAN's_level_as_percent_of_HSE06's_gap": 52, "G₀W₀'s_level_above_its_valence_band_eV": 3.09, "as_percent_of_its_gap": 49, "steps": [{"from_charge": -1, "to_charge": 0, "G₀W₀'s_level_with_the_atoms_held_eV": 2.01, "r²SCAN's_relaxation_energy_eV": 1.08}]}, "(−1/−3)": {"r²SCAN's_level_as_percent_of_HSE06's_gap": 71, "G₀W₀'s_level_above_its_valence_band_eV": 4.4, "as_percent_of_its_gap": 69, "steps": [{"from_charge": -1, "to_charge": -2, "G₀W₀'s_level_with_the_atoms_held_eV": 6.21, "r²SCAN's_relaxation_energy_eV": 1.6, "change_in_a_larger_supercell_eV": 0.06}, {"from_charge": -3, "to_charge": -2, "G₀W₀'s_level_with_the_atoms_held_eV": 2.94}]}}}}, "HSE06": {"method": {"name": "HSE06 supercell at one k-point, with the atoms relaxed from where r²SCAN left them after a search in PBEsol, and also from where the other hybrid did, and corrected for its size, with r²SCAN's changes of energy in a larger supercell of 160 atoms", "program": "Our DFT code, after the semilocal runs in VASP 6.6.1, with our own scripts for the search, the relaxations and the size correction", "known_error": "As it's run here, against 33 measured levels of 4d and 5d metals on a site (21 in Si or Ge), this method was 0.12 eV off on average, or 10% of the gap (32% at worst), and mostly too high, where guessing mid-gap is 26% off. Any that it didn't find in the gap (6) count as at its edge. That passed our mark. The tests of the method as it's run here weren't blind: the calculation, and our rules for which values count, were refined after results on those cases had been seen, though nothing was fitted to them."}, "values": {"host_band_gap_eV": 5.71, "stable_charges": [3, 2, 1, 0, -1, -3], "transition_levels": [{"charges": "+3/+2", "above_valence_band_eV": 0.0, "below_conduction_band_eV": 5.71}, {"charges": "+2/+1", "above_valence_band_eV": 0.81, "below_conduction_band_eV": 4.9}, {"charges": "+1/0", "above_valence_band_eV": 2.72, "below_conduction_band_eV": 3.0}, {"charges": "0/-1", "above_valence_band_eV": 2.86, "below_conduction_band_eV": 2.85}, {"charges": "-1/-3", "above_valence_band_eV": 4.25, "below_conduction_band_eV": 1.46}], "capture_of_a_carrier": {"charge_before": -1, "captures": "hole", "zero_phonon_line_eV": 2.86, "relaxation_energy_eV": 1.16, "mean_phonon_energy_meV": 49, "huang_rhys_factor": 23.8, "classical_barrier_to_nonradiative_capture_eV": 0.63, "emission_peak_if_radiative_eV": 1.71, "emission_width_at_300_K_eV": 0.65}}}, "DD-RSH-CAM": {"method": {"name": "DD-RSH-CAM supercell at one k-point, with the atoms relaxed from where r²SCAN left them after a search in PBEsol, and also from where the other hybrid did, and corrected for its size, with r²SCAN's changes of energy in a larger supercell of 160 atoms", "program": "Our DFT code, after the semilocal runs in VASP 6.6.1, with our own scripts for the search, the relaxations and the size correction", "known_error": "As it's run here, against 31 measured levels of 4d and 5d metals on a site (21 in Si or Ge), this method was 0.17 eV off on average, or 13% of the gap (32% at worst), and mostly too high, where guessing mid-gap is 25% off. Any that it didn't find in the gap (6) count as at its edge. That passed our mark. It gave no value for 2 more. The tests of the method as it's run here weren't blind: the calculation, and our rules for which values count, were refined after results on those cases had been seen, though nothing was fitted to them."}, "values": {"host_band_gap_eV": 7.28, "stable_charges": [3, 2, 1, 0, -1, -3], "further_charges_may_be_stable": true, "transition_levels": [{"charges": "+3/+2", "above_valence_band_eV": 0.82, "below_conduction_band_eV": 6.46}, {"charges": "+2/+1", "above_valence_band_eV": 1.41, "below_conduction_band_eV": 5.87}, {"charges": "+1/0", "above_valence_band_eV": 3.3, "below_conduction_band_eV": 3.97}, {"charges": "0/-1", "above_valence_band_eV": 3.65, "below_conduction_band_eV": 3.63}, {"charges": "-1/-3", "above_valence_band_eV": 5.24, "below_conduction_band_eV": 2.04}], "capture_of_a_carrier": {"charge_before": -1, "captures": "hole", "zero_phonon_line_eV": 3.65, "relaxation_energy_eV": 1.22, "mean_phonon_energy_meV": 51, "huang_rhys_factor": 23.9, "classical_barrier_to_nonradiative_capture_eV": 1.2, "emission_peak_if_radiative_eV": 2.43, "emission_width_at_300_K_eV": 0.68}}}}, "formation_energy_from_the_elements_in_mid_gap": {"about": "The guest comes from its element at 0 K, and any atom that it replaces returns to its own, so no compound limits their chemical potentials. The Fermi level is in the middle of HSE06's gap, and each method has its own lowest charge there. The elements have r²SCAN's structures and magnetic orders in each method, but for weak moments and moves worth under 0.05 eV, and any change that r²SCAN found in a larger supercell is added in each. Unless it's noted otherwise, the r²SCAN and rev-vdW-DF2 values are VASP's, shifted by our DFT code's difference from it on single points in r²SCAN. The HSE06 value comes from the same code and supercells as its levels, with no dispersion forces. The rev-vdW-DF2 value comes from single points in VASP on r²SCAN's structures and spins, at each charge within 0.5 eV of the lowest in r²SCAN. HSE06's and rev-vdW-DF2's formation energies haven't been checked against measurements. The charge in mid-gap is 0 in r²SCAN, 0 in HSE06, −1 in rev-vdW-DF2. HSE06's value rests on elemental Pt and Sc, and a hybrid is poorly suited to a metal with partly filled d bands.", "r²SCAN": {"program": "VASP, shifted towards our DFT code", "charge": 0, "energy_eV": 9.59}, "HSE06": {"program": "our DFT code", "charge": 0, "energy_eV": 9.48, "by_charge_with_fermi_level_at_valence_band_top_eV": {"+3": 5.95, "+2": 5.95, "+1": 6.76, "0": 9.48, "−1": 12.34, "−3": 20.85}}, "rev-vdW-DF2": {"program": "VASP, shifted towards our DFT code", "charge": -1, "energy_eV": 9.35}, "agreement": {"on_the_sign": "they agree", "spread_eV": 0.24, "spread_as_percent_of_the_mean_size": 3}}, "explaining_quantities": {"about": "These are for the first supercell, and the charges that came out stable, except those whose energy is only an estimate. Each functional relaxes from the last one's structure, and stops once it's predicted to gain under 8 meV more (16 in r²SCAN, after its first step), so distances may be a few hundredths of an Å off its own minimum, or still the last one's. One k-point can split bonds that should be equal, by as much as 6% for a soft centre in a narrow gap, and so a splitting of that size doesn't show a real distortion. A guest's move off its site may be false too. Orbitals are Kohn–Sham ones at the supercell's one k-point, which misses the band edges, and count from that functional's own valence-band top with no correction for the cell's charge, so they aren't transition levels. The nearest atoms needn't all be bonded.", "host_band_edges_on_r²SCAN's_structure_with_the_mean_potentials_aligned": {"r²SCAN": {"valence_band_top_eV": 0.0, "conduction_band_bottom_eV": 4.45}, "HSE06": {"valence_band_top_eV": -0.68, "conduction_band_bottom_eV": 5.02}}, "host_static_permittivity_in_r²SCAN_principal_values": [15.6, 15.6, 15.6], "r²SCAN": {"moments_and_shares": "within VASP's atomic spheres", "nearest_atoms_of_the_replaced_atom_Å": {"O": [2.08, 2.08, 2.12, 2.12, 2.16, 2.16]}, "by_charge": {"+3": {"is_settled": false, "nearest_atoms_Å": {"O": [1.93, 1.93, 1.97, 1.97, 2.05, 2.06]}, "guest_off_its_site_Å": 0.02, "largest_move_of_a_host_atom_Å": 0.28, "the_cell's_moment_μB": 2, "moment_on_the_guest_μB": 0.65, "highest_filled_orbital": {"eV": -0.08, "percent_on_the_guest": 22}, "lowest_empty_orbital": {"eV": 0.18, "percent_on_the_guest": 33}}, "+2": {"no_atom_moved_in_this_functional": true, "nearest_atoms_Å": {"O": [2.0, 2.0, 2.06, 2.06]}, "guest_off_its_site_Å": 0.02, "largest_move_of_a_host_atom_Å": 0.17, "the_cell's_moment_μB": 1, "moment_on_the_guest_μB": 0.42, "highest_filled_orbital": {"eV": 0.08, "percent_on_the_guest": 32}, "lowest_empty_orbital": {"eV": 0.69, "percent_on_the_guest": 46}}, "+1": {"no_atom_moved_in_this_functional": true, "nearest_atoms_Å": {"O": [2.03, 2.03, 2.06, 2.06, 2.07, 2.08]}, "guest_off_its_site_Å": 0.05, "largest_move_of_a_host_atom_Å": 0.12, "the_cell's_moment_μB": 0, "highest_filled_orbital": {"eV": 0.63, "percent_on_the_guest": 49}, "lowest_empty_orbital": {"eV": 3.01, "percent_on_the_guest": 54}}, "0": {"no_atom_moved_in_this_functional": true, "nearest_atoms_Å": {"O": [2.01, 2.01, 2.11, 2.11, 2.4, 2.4]}, "guest_off_its_site_Å": 0.11, "largest_move_of_a_host_atom_Å": 0.25, "the_cell's_moment_μB": 1, "moment_on_the_guest_μB": 0.6, "highest_filled_orbital": {"eV": 1.31, "percent_on_the_guest": 53}, "lowest_empty_orbital": {"eV": 2.64, "percent_on_the_guest": 64}}, "-1": {"nearest_atoms_Å": {"O": [2.0, 2.0, 2.13, 2.14, 2.75, 2.75]}, "guest_off_its_site_Å": 0.23, "largest_move_of_a_host_atom_Å": 0.55, "the_cell's_moment_μB": 0, "highest_filled_orbital": {"eV": 1.84, "percent_on_the_guest": 70}, "lowest_empty_orbital": {"eV": 4.3, "percent_on_the_guest": 52}}, "-3": {"nearest_atoms_Å": {"O": [2.0, 2.02, 2.54, 2.67], "Sc": [2.7, 2.78]}, "guest_off_its_site_Å": 1.2, "largest_move_of_a_host_atom_Å": 0.46, "the_cell's_moment_μB": 0, "highest_filled_orbital": {"eV": 2.09, "percent_on_the_guest": 57}, "lowest_empty_orbital": {"eV": 4.78, "percent_on_the_guest": 0}}}}, "HSE06": {"moments_and_shares": "Hirshfeld's and Voronoi's, in our DFT code", "nearest_atoms_of_the_replaced_atom_Å": {"O": [2.08, 2.08, 2.12, 2.12, 2.16, 2.16]}, "by_charge": {"+3": {"nearest_atoms_Å": {"O": [1.88, 1.88, 1.95, 1.95, 2.03, 2.04]}, "guest_off_its_site_Å": 0.0, "largest_move_of_a_host_atom_Å": 0.38, "the_cell's_moment_μB": 2, "moment_on_the_guest_μB": 0.73, "highest_filled_orbital": {"eV": -0.1, "percent_on_the_guest": 2}, "lowest_empty_orbital": {"eV": 1.23, "percent_on_the_guest": 31}}, "+2": {"nearest_atoms_Å": {"O": [1.97, 1.96, 1.97, 1.97, 2.03, 2.03]}, "guest_off_its_site_Å": 0.03, "largest_move_of_a_host_atom_Å": 0.19, "the_cell's_moment_μB": 1, "moment_on_the_guest_μB": 0.48, "highest_filled_orbital": {"eV": 0.03, "percent_on_the_guest": 22}, "lowest_empty_orbital": {"eV": 1.84, "percent_on_the_guest": 44}}, "+1": {"nearest_atoms_Å": {"O": [2.03, 2.03, 2.03, 2.03, 2.06, 2.06]}, "guest_off_its_site_Å": 0.06, "largest_move_of_a_host_atom_Å": 0.14, "the_cell's_moment_μB": 0, "highest_filled_orbital": {"eV": 0.62, "percent_on_the_guest": 40}, "lowest_empty_orbital": {"eV": 4.49, "percent_on_the_guest": 45}}, "0": {"nearest_atoms_Å": {"O": [2.01, 2.01, 2.09, 2.09, 2.39, 2.4]}, "guest_off_its_site_Å": 0.1, "largest_move_of_a_host_atom_Å": 0.25, "the_cell's_moment_μB": 1, "moment_on_the_guest_μB": 0.63, "highest_filled_orbital": {"eV": 1.35, "percent_on_the_guest": 43}, "lowest_empty_orbital": {"eV": 3.93, "percent_on_the_guest": 57}}, "-1": {"nearest_atoms_Å": {"O": [2.13, 2.13, 2.76, 2.76]}, "guest_off_its_site_Å": 0.24, "largest_move_of_a_host_atom_Å": 0.55, "the_cell's_moment_μB": 0, "highest_filled_orbital": {"eV": 1.88, "percent_on_the_guest": 60}, "lowest_empty_orbital": {"eV": 5.81, "percent_on_the_guest": 36}}, "-3": {"nearest_atoms_Å": {"O": [2.01, 2.58, 2.67], "Sc": [2.69, 2.78]}, "guest_off_its_site_Å": 1.21, "largest_move_of_a_host_atom_Å": 0.44, "the_cell's_moment_μB": 0, "highest_filled_orbital": {"eV": 2.43, "percent_on_the_guest": 50}, "lowest_empty_orbital": {"eV": 6.05, "percent_on_the_guest": 0}}}}, "DD-RSH-CAM": {"moments_and_shares": "Hirshfeld's and Voronoi's, in our DFT code", "nearest_atoms_of_the_replaced_atom_Å": {"O": [2.08, 2.08, 2.12, 2.12, 2.15, 2.15]}, "by_charge": {"+3": {"nearest_atoms_Å": {"O": [1.91, 1.92, 1.98, 1.98, 2.03, 2.03]}, "guest_off_its_site_Å": 0.05, "largest_move_of_a_host_atom_Å": 0.53, "the_cell's_moment_μB": 2, "moment_on_the_guest_μB": 0.27, "highest_filled_orbital": {"eV": -0.06, "percent_on_the_guest": 16}, "lowest_empty_orbital": {"eV": 3.38, "percent_on_the_guest": 13}}, "+2": {"nearest_atoms_Å": {"O": [1.96, 1.96, 1.96, 1.96, 2.03, 2.03]}, "guest_off_its_site_Å": 0.02, "largest_move_of_a_host_atom_Å": 0.19, "the_cell's_moment_μB": 1, "moment_on_the_guest_μB": 0.49, "highest_filled_orbital": {"eV": -0.03, "percent_on_the_guest": 15}, "lowest_empty_orbital": {"eV": 3.17, "percent_on_the_guest": 46}}, "+1": {"nearest_atoms_Å": {"O": [2.02, 2.02, 2.02, 2.02, 2.05, 2.06]}, "guest_off_its_site_Å": 0.06, "largest_move_of_a_host_atom_Å": 0.15, "the_cell's_moment_μB": 0, "highest_filled_orbital": {"eV": 0.48, "percent_on_the_guest": 35}, "lowest_empty_orbital": {"eV": 5.86, "percent_on_the_guest": 46}}, "0": {"nearest_atoms_Å": {"O": [2.0, 2.0, 2.08, 2.08, 2.41, 2.41]}, "guest_off_its_site_Å": 0.11, "largest_move_of_a_host_atom_Å": 0.25, "the_cell's_moment_μB": 1, "moment_on_the_guest_μB": 0.67, "highest_filled_orbital": {"eV": 1.2, "percent_on_the_guest": 40}, "lowest_empty_orbital": {"eV": 5.38, "percent_on_the_guest": 58}}, "-1": {"nearest_atoms_Å": {"O": [2.13, 2.13, 2.76, 2.76]}, "guest_off_its_site_Å": 0.25, "largest_move_of_a_host_atom_Å": 0.55, "the_cell's_moment_μB": 0, "highest_filled_orbital": {"eV": 1.97, "percent_on_the_guest": 60}, "lowest_empty_orbital": {"eV": 7.34, "percent_on_the_guest": 34}}, "-3": {"nearest_atoms_Å": {"O": [2.01, 2.61, 2.65], "Sc": [2.71, 2.79]}, "guest_off_its_site_Å": 1.19, "largest_move_of_a_host_atom_Å": 0.45, "the_cell's_moment_μB": 0, "highest_filled_orbital": {"eV": 2.95, "percent_on_the_guest": 53}, "lowest_empty_orbital": {"eV": 7.62, "percent_on_the_guest": 0}}}}}, "structure": {"host": {"relaxed_in": "r²SCAN", "relaxed_by": "our DFT code", "cell": {"a": 9.834}, "sites": [["Sc", "8a", 0, 0, 0], ["Sc", "24d", 0.2859, 0, 0.25], ["O", "48e", 0.0955, 0.1415, 0.6312]], "starting_structure": "a measured one from the Crystallography Open Database"}, "defect_in_r²SCAN": {"supercell_vectors_Å": [[0.0, 0.0, -9.834], [0.0, 9.834, 0.0], [9.834, 0.0, 0.0]], "the_16_nearest_atoms_from_the_guest_by_charge_Å": {"+3, not settled": [["O", 0.44, -1.22, 1.43], ["O", 0.45, 1.22, -1.43], ["O", -1.41, 0.93, 1.0], ["O", -1.41, -0.93, -1.0], ["O", 1.17, 1.27, 1.1], ["O", 1.17, -1.28, -1.1], ["Sc", -0.37, 2.13, 2.49], ["Sc", -0.36, -2.13, -2.49], ["Sc", 2.13, 2.5, -0.34], ["Sc", 2.15, 0.0, 2.51], ["Sc", 2.15, 0.0, -2.51], ["Sc", 2.13, -2.51, 0.34], ["O", 3.34, -0.96, 1.07], ["O", 3.34, 0.96, -1.08], ["Sc", -2.85, -0.04, 2.48], ["Sc", -2.85, 0.03, -2.48]], "+2": [["O", -1.43, -0.92, -1.02], ["O", -1.44, 0.92, 1.02], ["O", 0.53, -1.24, 1.48], ["O", 0.54, 1.24, -1.47], ["O", 1.16, -1.29, -1.1], ["O", 1.16, 1.29, 1.11], ["Sc", 2.12, 0.01, -2.5], ["Sc", 2.1, -2.49, 0.36], ["Sc", 2.12, -0.01, 2.5], ["Sc", 2.1, 2.49, -0.36], ["Sc", -0.37, -2.12, -2.49], ["Sc", -0.37, 2.12, 2.49], ["O", 3.35, 0.95, -1.07], ["O", 3.35, -0.95, 1.08], ["Sc", -2.84, 0.04, -2.47], ["Sc", -2.84, -0.04, 2.48]], "+1": [["O", -1.47, 0.94, 1.04], ["O", -1.48, -0.94, -1.04], ["O", 1.15, -1.3, -1.11], ["O", 1.15, 1.3, 1.11], ["O", 0.54, -1.29, 1.54], ["O", 0.54, 1.29, -1.54], ["Sc", 2.07, 0.04, -2.48], ["Sc", 2.07, -0.03, 2.49], ["Sc", 2.06, -2.47, 0.38], ["Sc", 2.06, 2.48, -0.38], ["Sc", -0.41, -2.1, -2.48], ["Sc", -0.4, 2.11, 2.48], ["O", 3.33, 0.95, -1.07], ["O", 3.33, -0.95, 1.08], ["Sc", -2.85, 0.04, -2.46], ["Sc", -2.85, -0.03, 2.46]], "0": [["O", -1.41, -0.95, -1.06], ["O", -1.41, 0.96, 1.06], ["O", 1.24, -1.3, -1.09], ["O", 1.24, 1.3, 1.1], ["O", 0.92, -1.4, 1.73], ["O", 0.92, 1.4, -1.72], ["Sc", -0.24, -2.1, -2.46], ["Sc", -0.24, 2.1, 2.46], ["Sc", 2.2, -2.44, 0.4], ["Sc", 2.2, 2.45, -0.4], ["Sc", 2.23, 0.03, -2.46], ["Sc", 2.23, -0.02, 2.46], ["Sc", -2.7, 0.03, -2.47], ["Sc", -2.7, -0.02, 2.47], ["Sc", -2.71, -2.48, -0.33], ["Sc", -2.71, 2.48, 0.34]], "-1": [["O", -1.37, 0.99, 1.08], ["O", -1.37, -0.99, -1.07], ["O", 1.32, -1.29, -1.08], ["O", 1.32, 1.29, 1.08], ["O", 1.24, 1.53, -1.92], ["O", 1.24, -1.53, 1.92], ["Sc", -0.12, -2.09, -2.44], ["Sc", -0.12, 2.09, 2.45], ["Sc", 2.31, 2.41, -0.41], ["Sc", 2.31, -2.42, 0.42], ["Sc", 2.36, 0.01, -2.44], ["Sc", 2.36, -0.01, 2.45], ["Sc", -2.58, 0.02, -2.46], ["Sc", -2.57, -0.02, 2.47], ["Sc", -2.6, 2.48, 0.33], ["Sc", -2.6, -2.49, -0.33]], "-3": [["O", -1.21, 0.17, -1.58], ["O", 1.32, -0.37, 1.49], ["O", -1.19, 2.13, 0.68], ["O", 1.88, -0.49, -1.83], ["Sc", -0.02, -1.8, 2.01], ["Sc", 2.42, -1.36, -0.08], ["Sc", -2.36, -1.38, -0.75], ["Sc", 0.12, -1.01, -2.79], ["O", -1.59, -2.59, 0.76], ["Sc", -2.3, 1.0, 1.94], ["O", 1.67, 2.57, 0.85], ["O", -1.03, -0.27, 3.04], ["O", 1.19, -3.01, 0.68], ["O", -1.02, -2.57, -1.97], ["Sc", 2.54, 1.13, 2.01], ["O", -3.39, -0.36, 0.74]]}}}, "notes": {"on all the methods": ["Charges from +3 to −3 were calculated, in a supercell of 80 atoms whose images lie 9.8 Å apart. There, at one mean-value k-point, away from Γ, VASP relaxed 129 defect structures with PBEsol, and then, with r²SCAN, the best at each charge that the defect held. A relaxation stops, often at its first step in the second functional, once it is predicted to gain under 4 meV more in the first or 8 meV in the second (16 after its first step), and that gain is counted. One that runs out of steps may have up to 50 meV left. The size correction (after Kumagai and Oba) uses a static permittivity of 15.6. Of the structures in PBEsol, 52 began from random distortions on the reported site, at charges of +3, +2, +1, 0, −1, −2 and −3. Where PBEsol left other forms near the best there, the lowest few were relaxed in r²SCAN too. Last, 13 in PBEsol began from the best structure of a nearby charge. That stage found no clearly lower state that is counted. Each of two sites of Sc had its own search through the charges. The numbers here are for the site Sc2, on which the defect costs least in r²SCAN, to within 0.05 eV, at a charge of −1.", "The levels on the other site are only for information, and are from r²SCAN's energies in the first supercell, counted from HSE06's valence-band top. On Sc1 it costs 0.71 eV less in mid-gap, and has (+3/+2) at 0.26 eV; (+2/+1) at 0.70 eV; (+1/0) at 3.35 eV; (0/−1) at 3.48 eV; (−1/−3) at 4.06 eV.", "Only the nearest neighbours are listed, so longer bonds may be left out.", "An element's sites are numbered in the order in which the structure lists them.", "Every value leaves out spin–orbit coupling, which in r²SCAN hardly changes the host's gap. It is strong in the 5d shell of Pt, so any level or spin that involves that shell is less sure.", "The host was relaxed with its symmetry kept. On a coarser k-mesh that both codes took, VASP's gap with the supercell's PAW files differs from our DFT code's in HSE06 by −0.010 eV (−0.2%), and in DD-RSH-CAM by +0.015 eV (+0.2%).", "DD-RSH-CAM's share of exact exchange comes from the electronic permittivity in r²SCAN, and wasn't made self-consistent. Fitted to the screening in the random-phase approximation on r²SCAN's bands, its inverse range is 1.45 Å⁻¹.", "The search can still miss a lower structure. In 91 settled defects of a random sample, twelve further random starting structures at each charge that they held lowered the least energy at some Fermi level by over 0.1 eV in 11, in r²SCAN's first supercell. The median of those falls was 0.4 eV (17% of the gap), and the largest 1.9 eV. Counting unstable charges too, 27 of 424 states fell by over 0.1 eV. This record's values include no such further random structures.", "To scale any error here, 0.1 eV is 1.8% of this crystal's gap in HSE06. The tests and other runs of ours that the methods' notes cite mostly used earlier builds of the programs."], "on r²SCAN": ["Aligned by the mean electrostatic potential, HSE06's valence-band top lies 0.68 eV below r²SCAN's, and its conduction-band bottom 0.57 eV above r²SCAN's, whose gap is 4.45 eV with the supercell's settings. Unless it is said below, a deep level stays put while those edges move, so its depth changes by that edge's shift.", "With r²SCAN, VASP also relaxed the states that are stable or nearly so in a larger supercell, of 160 atoms whose images lie 13.9 Å apart, and corrected them likewise. That changed their energies by +0.12 eV at +3, +0.07 eV at +2, +0.01 eV at +1, −0.01 eV at 0, −0.01 eV at −1, +0.05 eV at −2 and +0.05 eV at −3. The results include those changes, while the structures and the relaxation that follows a capture are the first cell's. Any other charge takes the change of the nearest one that was repeated. Counting from the valence-band top, the first cell alone gave (+3/+2) at 0.34 eV; (+2/+1) at 1.07 eV; (+1/0) at 2.71 eV; (0/−1) at 2.94 eV; (−1/−3) at 4.01 eV.", "The level (−1/−3) takes more than one electron at once (negative U), and there the charge −2 lies 0.17 eV higher.", "At a charge of +1, it has 6 O at 2.03 to 2.08 Å, where Sc had 6 O at 2.08 to 2.16 Å. At a charge of 0, with one unpaired electron and 63% of the atoms' spin on one Pt, it has 6 O at 2.01 to 2.40 Å, where Sc had 6 O at 2.08 to 2.16 Å. At a charge of +3, with two unpaired electrons and 64% of the atoms' spin on one Pt and two O, it has 6 O at 1.93 to 2.06 Å, where Sc had 6 O at 2.08 to 2.16 Å. At a charge of −1, it has 4 O at 2.00 to 2.14 Å, where Sc had 6 O at 2.08 to 2.16 Å (of which 2 O are now 2.75 Å away).", "At a charge of −1 the defect can capture a hole from the valence-band top, which frees 2.93 eV. The atoms then move, by 2.6 amu^½ Å in mass-weighted distance, and give 1.08 eV to phonons, so the emission peaks at 1.85 eV. Of that relaxation, 0.32 eV is the correction for the cell's size, mostly for the ions' polarisation beyond it. The motion and its forces are only those within the cell. By the forces that set off that motion, the phonons' mean energy is 46 meV, and so the Huang–Rhys factor is 23. That makes the band 0.53 eV wide at half its height in the cold, and 0.62 eV at 300 K. The two states' parabolas cross 0.79 eV up, which is the classical barrier to capture without light. Any error in HSE06's gap passes into these energies. Stiff modes rule the phonons' mean energy, so the Huang–Rhys factor is a lower bound. This isn't the light of a transition within Pt's own d or f shells, which wasn't calculated. The hole is taken from its band's edge, though by this method it first traps itself in this crystal, by 0.43 eV, which would lower the zero-phonon line by as much. In our tests of an earlier version of this method in GaN, emission peaks were 0.15 to 0.9 eV too low, or 4 to 26% of its gap.", "Where Pt has a partly filled d or f shell, its levels are less sure, since r²SCAN misplaces such a shell. The spin isn't settled, since in the first supercell, with no unpaired electrons the charge of +3 lies only about 0.04 eV higher than with two. That near the valence-band top, and at so high a charge, (+3/+2) may not lie in the gap at all, given the error of the correction for the cell's size.", "O₂ is taken as no richer than at 1000 K and 1 bar, and all else is at 0 K. With the Fermi level less than 1.11 eV above the valence-band top, or less than 1.49 eV below the conduction-band bottom, its energy is below zero, so it would form until it had pushed the Fermi level back.", "The level (+3/+2) lies inside r²SCAN's own valence band, and would leave the gap if it moved with that edge to HSE06's. By this method, the last hole at a charge of +3 is bound hardly more deeply, if at all, than one that traps itself in the perfect crystal, which gains 0.43 eV with its self-interaction avoided. So it may belong or pass to the host, and that charge may not be stable. The charge 0 is stable by only 0.12 eV, which is within this method's error, so it may not be stable at all. Its structure at a charge of −3 isn't described here, and may differ by bonds that are broken or made. HSE06 often makes so wide a gap too narrow, by a few tenths of an eV or, in the widest, by over 2 eV, so levels may lie further from one edge or both than is given, and one just inside the true gap may be missed. The edges' error also passes into the formation energies of charged states, and of those with a shallow or localised carrier.", "The chemical potentials rest on energies at 0 K in r²SCAN, by our DFT code, of the elements, the host and any competing phases, each relaxed within its symmetry and searched for lower magnetic states in small cells. Those phases were picked from lists of known and predicted crystals by earlier calculations and learned potentials' estimates, so one may have been missed. Unmeasured cells that seem to be only the host with a little of the guest weren't counted."], "on HSE06": ["Our DFT code then relaxed the perfect cell and nine of the defect's structures in HSE06, on the same lattice. The perfect cell's atoms moved by up to 0.01 Å, which gained 0.01 eV, and the defect's structures were given the same moves beforehand. The valence-band top and the gap of 5.71 eV are HSE06's by our DFT code for the crystal's own cell, whose atoms were relaxed likewise, but on a k-mesh and with its symmetry kept. That widened the gap by 0.02 eV.", "At each structure's end our DFT code searched for a lower electronic state, with the net spin free. The atoms were held in that search, so it can miss a state that is lower only once they have moved. For the states that count it found none more than 0.03 eV lower.", "At a charge of +3 the defect was also relaxed from the structure and spin that it has in DD-RSH-CAM, which gave the state that counts, whose gain on relaxing is from there.", "With r²SCAN, VASP also relaxed the states that are stable or nearly so in a larger supercell, of 160 atoms whose images lie 13.9 Å apart, and corrected them likewise. That changed their energies by +0.12 eV at +3, +0.07 eV at +2, +0.01 eV at +1, −0.01 eV at 0, −0.01 eV at −1, +0.05 eV at −2 and +0.05 eV at −3. HSE06 wasn't run in that cell, and its energies at those charges are given the same changes. Any other charge takes the change of the nearest one that was repeated.", "As the Fermi level rises through the gap, the defect's charge goes from +3 to +2, then +1, then 0, then −1, then −3. (+3/+2) lies 0.00 eV above the valence-band top and 5.71 eV below the conduction-band bottom. (+2/+1) lies 0.81 eV above the valence-band top and 4.90 eV below the conduction-band bottom. (+1/0) lies 2.72 eV above the valence-band top and 3.00 eV below the conduction-band bottom. (0/−1) lies 2.86 eV above the valence-band top and 2.85 eV below the conduction-band bottom. (−1/−3) lies 4.25 eV above the valence-band top and 1.46 eV below the conduction-band bottom. It takes more than one electron at once (negative U), and there the charge −2 lies 0.23 eV higher.", "Counting from the valence-band top, the study from r²SCAN's energies, in HSE06's gap of 5.69 eV on r²SCAN's structure, has (+3/+2) at 0.29 eV; (+2/+1) at 1.00 eV; (+1/0) at 2.70 eV; (0/−1) at 2.93 eV; (−1/−3) at 4.05 eV.", "At a charge of +1, it has 6 O at 2.03 to 2.06 Å, where Sc had 6 O at 2.08 to 2.15 Å. At a charge of +2, with one unpaired electron and 48% of the atoms' spin on one Pt, it has 6 O at 1.96 to 2.03 Å, where Sc had 6 O at 2.08 to 2.15 Å. At a charge of 0, with one unpaired electron and 63% of the atoms' spin on one Pt, it has 6 O at 2.01 to 2.40 Å, where Sc had 6 O at 2.08 to 2.15 Å. At a charge of +3, with two unpaired electrons and 78% of the atoms' spin on one Pt and two O, it has 6 O at 1.88 to 2.04 Å, where Sc had 6 O at 2.08 to 2.15 Å.", "The defect's own relaxation in HSE06 gained 0.15 eV at +3, 0.05 eV at +2, 0.01 eV at +1, 0.01 eV at 0, 0.01 eV at −1, 0.02 eV at −2 and 0.03 eV at −3.", "At a charge of −1 the defect can capture a hole from the valence-band top, which frees 2.86 eV. The atoms then move, by 2.8 amu^½ Å in mass-weighted distance, and give 1.16 eV to phonons, so the emission peaks at 1.71 eV. Of that relaxation, 0.33 eV is the correction for the cell's size, mostly for the ions' polarisation beyond it. The motion and its forces are only those within the cell. By the forces that set off that motion, the phonons' mean energy is 49 meV, and so the Huang–Rhys factor is 24. That makes the band 0.56 eV wide at half its height in the cold, and 0.65 eV at 300 K. The two states' parabolas cross 0.63 eV up, which is the classical barrier to capture without light. Any error in HSE06's gap passes into these energies. Stiff modes rule the phonons' mean energy, so the Huang–Rhys factor is a lower bound. This isn't the light of a transition within Pt's own d or f shells, which wasn't calculated. This hybrid's light, as it's calculated here, wasn't checked against measurement.", "Where Pt has a partly filled d or f shell, its levels are less sure, since its starting structures and spins come from semilocal functionals, and a hybrid too can misplace such a shell. That near the valence-band top, and at so high a charge, (+3/+2) may not lie in the gap at all, given the error of the correction for the cell's size.", "The charge 0 is stable by only 0.07 eV, which is within this method's error, so it may not be stable at all. In the study in r²SCAN, the last hole at a charge of +3 is bound hardly more deeply, if at all, than one that traps itself in the perfect crystal, which gains 0.43 eV with its self-interaction avoided. So it may belong or pass to the host, and that charge may not be stable. HSE06 often makes so wide a gap too narrow, by a few tenths of an eV or, in the widest, by over 2 eV, so levels may lie further from one edge or both than is given, and one just inside the true gap may be missed.", "The search can miss holes that are trapped on separate anions, and the hybrid was given a further start for them only where its notes say so, on one choice of atoms. So a state with several holes may lie lower than any here, by some tenths of an eV or more, which would move or add levels on the valence band's side."], "on DD-RSH-CAM": ["Our DFT code then relaxed the perfect cell and nine of the defect's structures in DD-RSH-CAM, on the same lattice. The perfect cell's atoms moved by up to 0.01 Å, which gained 0.05 eV, and the defect's structures were given the same moves beforehand. The valence-band top and the gap of 7.28 eV are DD-RSH-CAM's by our DFT code for the crystal's own cell, whose atoms were relaxed likewise, but on a k-mesh and with its symmetry kept. That widened the gap by 0.05 eV. DD-RSH-CAM's share of exact exchange falls from 100% at short range to 24% at long range, which is the inverse of the crystal's electronic permittivity, and is half way between at 0.3 Å.", "At each structure's end our DFT code searched for a lower electronic state, with the net spin free. The atoms were held in that search, so it can miss a state that is lower only once they have moved. For the states that count it found none more than 0.03 eV lower.", "At a charge of +3 the defect was also relaxed from the structure and spin that it has in HSE06, which gave no clearly lower state that it holds tightly.", "With r²SCAN, VASP also relaxed the states that are stable or nearly so in a larger supercell, of 160 atoms whose images lie 13.9 Å apart, and corrected them likewise. That changed their energies by +0.12 eV at +3, +0.07 eV at +2, +0.01 eV at +1, −0.01 eV at 0, −0.01 eV at −1, +0.05 eV at −2 and +0.05 eV at −3. DD-RSH-CAM wasn't run in that cell, and its energies at those charges are given the same changes. Any other charge takes the change of the nearest one that was repeated.", "As the Fermi level rises through the gap, the defect's charge goes from +3 to +2, then +1, then 0, then −1, then −3. (+3/+2) lies 0.82 eV above the valence-band top and 6.46 eV below the conduction-band bottom. (+2/+1) lies 1.41 eV above the valence-band top and 5.87 eV below the conduction-band bottom. (+1/0) lies 3.30 eV above the valence-band top and 3.97 eV below the conduction-band bottom. (0/−1) lies 3.65 eV above the valence-band top and 3.63 eV below the conduction-band bottom. (−1/−3) lies 5.24 eV above the valence-band top and 2.04 eV below the conduction-band bottom. It takes more than one electron at once (negative U), and there the charge −2 lies 0.16 eV higher.", "Counting from the valence-band top, the study from r²SCAN's energies, in HSE06's gap of 5.7 eV, has (+3/+2) at 0.29 eV; (+2/+1) at 1.00 eV; (+1/0) at 2.70 eV; (0/−1) at 2.93 eV; (−1/−3) at 4.05 eV. That puts (+3/+2) 5.40 eV, (+2/+1) 4.69 eV, (+1/0) 2.99 eV, (0/−1) 2.76 eV and (−1/−3) 1.65 eV below HSE06's conduction-band bottom.", "At a charge of +1, it has 6 O at 2.02 to 2.06 Å, where Sc had 6 O at 2.08 to 2.15 Å. At a charge of +2, with one unpaired electron and 48% of the atoms' spin on one Pt, it has 6 O at 1.96 to 2.03 Å, where Sc had 6 O at 2.08 to 2.15 Å. At a charge of 0, with one unpaired electron and 66% of the atoms' spin on one Pt, it has 6 O at 2.00 to 2.41 Å, where Sc had 6 O at 2.08 to 2.15 Å. At a charge of +3, with two unpaired electrons and 70% of the atoms' spin on two O, it has 6 O at 1.91 to 2.03 Å, where Sc had 6 O at 2.08 to 2.15 Å.", "The defect's own relaxation in DD-RSH-CAM gained 0.52 eV at +3, 0.10 eV at +2, 0.03 eV at +1, 0.01 eV at 0, 0.03 eV at −1, 0.07 eV at −2 and 0.07 eV at −3.", "At a charge of −1 the defect can capture a hole from the valence-band top, which frees 3.65 eV. The atoms then move, by 2.7 amu^½ Å in mass-weighted distance, and give 1.22 eV to phonons, so the emission peaks at 2.43 eV. Of that relaxation, 0.35 eV is the correction for the cell's size, mostly for the ions' polarisation beyond it. The motion and its forces are only those within the cell. By the forces that set off that motion, the phonons' mean energy is 51 meV, and so the Huang–Rhys factor is 24. That makes the band 0.59 eV wide at half its height in the cold, and 0.68 eV at 300 K. The two states' parabolas cross 1.2 eV up, which is the classical barrier to capture without light. Any error in DD-RSH-CAM's gap passes into these energies. Stiff modes rule the phonons' mean energy, so the Huang–Rhys factor is a lower bound. This isn't the light of a transition within Pt's own d or f shells, which wasn't calculated. This hybrid's light, as it's calculated here, wasn't checked against measurement.", "Where Pt has a partly filled d or f shell, its levels are less sure, since its starting structures and spins come from semilocal functionals, and a hybrid too can misplace such a shell.", "In the study in r²SCAN, the last hole at a charge of +3 is bound hardly more deeply, if at all, than one that traps itself in the perfect crystal, which gains 0.43 eV with its self-interaction avoided. So it may belong or pass to the host, and that charge may not be stable. In our tests on oxides of Zn, Cd or main-group metals, DD-RSH-CAM's gap was usually wider than the measured one, in nine of them by 0.7 eV on average. So this gap may be too wide, and levels may lie nearer one edge or both than is given.", "The search can miss holes that are trapped on separate anions, and the hybrid was given a further start for them only where its notes say so, on one choice of atoms. So a state with several holes may lie lower than any here, by some tenths of an eV or more, which would move or add levels on the valence band's side.", "No charge more positive than +3 was calculated, though it may reach one, so a level may be missing, and the formation energy too high."]}, "run_times": ["HSE06 single point, with a search for lower states, in our DFT code (80 atoms): 18 s on one H200.", "HSE06 relaxation, with a search for lower states, in our DFT code (80 atoms): 15 s on one H200.", "HSE06 band edges of the host in our DFT code (40 atoms): 44 s on 16 vCPUs (AMD EPYC).", "HSE06 relaxation of the host's own cell in our DFT code (40 atoms): 368 s on 8 vCPUs (Intel Xeon).", "HSE06 band edges of the host in our DFT code (40 atoms): 79 s on 8 vCPUs (AMD EPYC).", "HSE06 relaxation, with a search for lower states, in our DFT code, 9 runs (80 atoms): 445 to 6,001 s each on 8 vCPUs (AMD EPYC, Intel Xeon).", "DD-RSH-CAM single point, with a search for lower states, in our DFT code, 2 runs (80 atoms): 509 to 1,128 s each on 8 vCPUs (AMD EPYC, Intel Xeon).", "DD-RSH-CAM relaxation, with a search for lower states, in our DFT code, 10 runs (80 atoms): 453 to 14,367 s each on 8 vCPUs (AMD EPYC, Intel Xeon).", "DD-RSH-CAM band edges of the host in our DFT code, 2 runs (40 atoms): 67 to 193 s each on 16 vCPUs (AMD EPYC, Intel Xeon).", "DD-RSH-CAM relaxation of the host's own cell in our DFT code (40 atoms): 847 s on 8 vCPUs (Intel Xeon).", "HSE06 single point, with a search for lower states, in our DFT code (80 atoms): 762 s on 8 vCPUs (Intel Xeon).", "HSE06 single point of a reference in our DFT code, 2 runs (1 to 2 atoms): 17 to 34 s each on 8 vCPUs (AMD EPYC).", "r²SCAN single point, with a search for lower states, in our DFT code, 7 runs (80 atoms): 43 to 129 s each on 8 vCPUs (AMD EPYC, Intel Xeon).", "r²SCAN single point of a reference in our DFT code, 2 runs (1 to 2 atoms): 3 to 15 s each on 8 vCPUs (AMD EPYC).", "G₀W₀ of the host in our DFT code (40 atoms): 22 s on 16 vCPUs (AMD EPYC).", "G₀W₀ of a doped supercell in our DFT code, 3 runs (80 atoms): 157 to 253 s each on 16 vCPUs (Intel Xeon)."]}